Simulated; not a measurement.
{"formula": "K2MgO2", "space_group": "Ibam", "property": "Bader charges", "method": {"name": "r²SCAN, with Bader's analysis of the density", "program": "our DFT code", "known_error": "In our tests on over 100 crystals, our DFT code's and VASP's mean charges of an element differed by 0.01 e in the median, and by about 0.3 e at most, in perchlorates, where our DFT code's match a calculation with all the electrons."}, "notes": ["A Bader charge is not an oxidation state: in a salt it's usually smaller, and in an alloy it also counts how the atoms share the space.", "Our own script averages the atoms' charges, and gives any maximum of the density on a bond between two like atoms of a non-metal or metalloid to those atoms.", "The remaining notes are on the crystal's structure and ground state.", "The gap in r²SCAN is typically 20 to 30% too narrow, by our tests."], "structure": {"cell": {"a": 5.972, "b": 10.416, "c": 5.413}, "sites": [["K", "8j", 0.1266, 0.3454, 0], ["Mg", "4a", 0, 0, 0.25], ["O", "8j", 0.1807, 0.0946, 0]], "relaxed_in": "r²SCAN", "starting_structure": "a calculated one from the Materials Project"}, "values": {"mean_charges_e": {"K": 0.8, "Mg": 1.7, "O": -1.65}, "mean_basin_volumes_Å3": {"K": 19.3, "Mg": 5.1, "O": 20.3}}, "ground_state": {"method": "r²SCAN", "program": "our DFT code", "energy_above_hull_meV_per_atom": 11, "magnetic_order": "none"}, "notes_on_the_results": {"notes": ["The remaining notes are on the crystal's structure and ground state.", "The crystal's relaxation began in space group Pbcn with 20 atoms in the primitive cell, and ended within 0.03 Å of the higher symmetry of space group Ibam."]}, "run_times": {"this_property": ["Our DFT code, r²SCAN single point with Bader charges (10 atoms, 240 k-points): 18 s on 4 vCPUs (Intel Xeon)."]}}